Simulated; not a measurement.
{"formula": "SrBi2HfO6", "space_group": "R3", "property": "spin–orbit splittings at the band edges", "method": {"name": "r²SCAN with spin–orbit coupling", "program": "dft", "known_error": "In our tests on 11 semiconductors with no atom heavier than tellurium, r²SCAN's split-off energies were typically 5% under the measured ones (in Carrier and Wei, arXiv:cond-mat/0403409), while its gaps are usually too narrow, and its spin splittings have had only one test against measurement (Sakano et al., arXiv:1205.3005)."}, "notes": ["The bands, and so the gap, were made self-consistent with spin–orbit coupling, with no atom moved.", "Coordinates of k are in the reciprocal axes of the conventional cell.", "The remaining notes are on the crystal's structure and ground state.", "With spin–orbit coupling a gap in r²SCAN is usually too narrow, so it needn't be nearer the real one than the gap without."], "caution": "The crystal's structure or ground state is in some doubt; see the notes after the results.", "values": {"r²SCAN_gap_without_the_coupling_eV": 3.49, "r²SCAN_gap_with_the_coupling_eV": 2.83, "valence_top_at": "near k = (0.63, −0.42, 0.54)", "conduction_bottom_at": "near k = (0.17, 0.33, 1.08)", "valence_spin_splitting_meV": 24, "conduction_spin_splitting_meV": 600}, "structure": {"cell": {"a": 6.015, "c": 15.066}, "sites": [["Bi", "3a", 0, 0, 0], ["Bi", "3a", 0, 0, 0.4995], ["Sr", "3a", 0, 0, 0.7211], ["Hf", "3a", 0, 0, 0.2084], ["O", "9b", 0.0742, 0.4116, 0.7722], ["O", "9b", 0.0733, 0.7348, 0.2654]], "relaxed_in": "r²SCAN", "starting_structure": "a guess, made by putting other elements into a known structure and scaling its cell"}, "ground_state": {"method": "r²SCAN", "program": "dft", "energy_above_hull_meV_per_atom": 103, "magnetic_order": "none"}, "notes_on_the_results": {"notes": ["Without the coupling, the conduction edge at the zone-boundary point k = (0, 0.5, 1) has three levels within 935 meV. With it, the second pair of levels there lies 591 meV higher than the first, and the third 1.71 eV higher. The closest fit to one threefold level has a split-off energy of 1.27 eV, with the reverse of the coupling's sign in p orbitals. That doesn't count as a value, since levels so far apart may be unrelated, and fit by chance.", "Without the coupling, the valence edge isn't a threefold level that lies clear of the other bands, so it gets no split-off energy.", "Spins at the valence edge: the band's two branches lie 24 meV apart. The edge is a valley away from the k-points at which time reversal makes them meet, so it has no linear coefficient. Of such points the band comes nearest to the edge at Γ, 107 meV lower, near which its branches part by 2αk, with α of 0.18 eV Å across [0 0 1] and next to nothing along it.", "Spins at the conduction edge: the next level's spin isn't opposed to the edge's. The edge and the nearest level with an opposed spin lie 598 meV apart. The edge is a valley away from the k-points at which time reversal makes them meet, so it has no linear coefficient. Of such points the band comes nearest to the edge at the zone-boundary point k = (0, 0.5, 1), 169 meV higher, near which its branches part by 2αk, with α of 1.57 eV Å roughly along [3 −3 1], 0.37 roughly along [1 1 0], and 0.16 at right angles to both.", "The remaining notes are on the crystal's structure and ground state.", "The crystal's relaxation moved far from the starting structure.", "Without spin–orbit coupling, a wide gap in r²SCAN of an oxide of Bi is typically within about 10% of the measured edge of absorption."]}, "run_times": {"this_property": ["r²SCAN+SOC single point with band energies (10 atoms, 4×4×4 k-mesh, with a search for the band edges over many further k-points): 23 s on 16 vCPUs (AMD EPYC)."]}}